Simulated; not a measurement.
{"formula": "GeSiS4", "space_group": "I-4", "property": "point defect", "of": {"defect": "Sb on Ge's site"}, "method": {"name": "r²SCAN supercell at one k-point, searched from several starting structures in PBEsol, corrected for its size, and set against HSE06's band edges", "program": "VASP 6.6.1, with our DFT code for the band edges and the permittivity, and pydefect 0.10.1 for the correction", "known_error": "Twenty donors' levels were 0.15 eV from measured ones on average, but the seven deeper than 0.1 eV were 0.4 off and the worst 1.4; formation energies were 0.5 eV off for Schottky and Frenkel pairs, nearly all in halides, and a like calculation of neutral oxygen vacancies was 0.8 eV off."}, "notes": ["Charges from +1 to −1 were calculated, in a supercell of 48 atoms whose images lie 11.2 Å apart. There, at one mean-value k-point, away from Γ, VASP relaxed eight defect structures with PBEsol, and then, with r²SCAN, the best at each charge that the defect held. A relaxation stops, often at its first step in the second functional, once it is predicted to gain under 4 meV more in the first or 8 meV in the second, and that gain is counted. One that runs out of steps may have up to 50 meV left. The size correction (after Kumagai and Oba) uses a static permittivity of 7.2 to 8.6 by axis.", "The remaining notes are on the crystal's structure and ground state.", "The gap in r²SCAN is typically 20 to 30% too narrow, by our tests."], "caution": "Some of these results are doubtful; see the notes after them.", "values": {"host_band_gap_eV": 3.58, "stable_charges": [1, 0, -1], "transition_levels": [{"charges": "+1/0", "above_valence_band_eV": 1.82, "below_conduction_band_eV": 1.76}, {"charges": "0/-1", "above_valence_band_eV": 2.15, "below_conduction_band_eV": 1.43}], "formation_energy_with_fermi_level_at_valence_band_top_eV": {"+1": -0.66, "0": 1.16, "-1": 3.31}, "formation_energy_with_fermi_level_in_mid_gap_eV": 1.13, "growth_for_these_energies": {"favours_the_defect": "most", "chemical_potentials_from_elements_at_0_K_eV": {"Sb": -0.76, "Ge": -1.21}, "in_equilibrium_with": ["the phases into which the crystal would decompose, in its place", "elemental S", "solid SiS₂ from the Materials Project", "solid Sb₂S₃ from the Materials Project"]}, "unpaired_electrons": {"+1": 0, "0": 1, "-1": 0}, "capture_of_a_carrier": {"charge_before": 0, "captures": "hole", "zero_phonon_line_eV": 1.82, "relaxation_energy_eV": 0.73, "mean_phonon_energy_meV": 28, "huang_rhys_factor": 26.3, "classical_barrier_to_nonradiative_capture_eV": 0.4, "emission_peak_if_radiative_eV": 1.09, "emission_width_at_300_K_eV": 0.48}}, "structure": {"cell": {"a": 5.616, "c": 8.853}, "sites": [["Ge", "2a", 0, 0, 0], ["Si", "2c", 0, 0.5, 0.25], ["S", "8g", 0.223, 0.2591, 0.1288]], "relaxed_in": "r²SCAN", "starting_structure": "a calculated one from the Alexandria database"}, "ground_state": {"method": "r²SCAN", "program": "our DFT code", "energy_above_hull_meV_per_atom": 9, "magnetic_order": "none"}, "notes_on_the_results": {"notes": ["Aligned by the mean electrostatic potential, HSE06's valence-band top lies 0.46 eV below r²SCAN's, and its conduction-band bottom 0.30 eV above r²SCAN's, whose gap is 2.82 eV with the supercell's settings. Unless it is said below, a deep level stays put while those edges move, so its depth changes by that edge's shift.", "At a charge of +1, it has 4 S at 2.38 Å, where Ge had 4 S at 2.23 Å. At a charge of 0, with one unpaired electron and 74% of the atoms' spin on two S and one Sb, it has 4 S at 2.46 to 2.53 Å, where Ge had 4 S at 2.23 Å, and lies 0.3 Å off the site. At a charge of −1, it has 4 S at 2.53 to 2.67 Å, where Ge had 4 S at 2.23 Å, and lies 0.6 Å off the site, and 2 S atoms have moved 0.7 Å away from the defect's site.", "These energies put the crystal 9 meV per atom above its competing phases of other formulas, which is within the functional's error, so it is taken as level with them, which narrows the chemical potentials' range or fixes them.", "At a charge of 0 the defect can capture a hole from the valence-band top, which frees 1.82 eV. The atoms then move, by 5.6 amu^½ Å in mass-weighted distance, and give 0.73 eV to phonons, so the emission peaks at 1.09 eV. Of that relaxation, 0.08 eV is the correction for the cell's size, mostly for the ions' polarisation beyond it. The motion and its forces are only those within the cell. By the forces that set off that motion, the phonons' mean energy is 28 meV, and so the Huang–Rhys factor is 26. That makes the band 0.34 eV wide at half its height in the cold, and 0.48 eV at 300 K. The two states' parabolas cross 0.40 eV up, which is the classical barrier to capture without light. Any error in HSE06's gap passes into these energies. Stiff modes rule the phonons' mean energy, so the Huang–Rhys factor is a lower bound. In our tests in GaN, this method's emission peaks were 0.15 to 0.9 eV too low.", "With the Fermi level less than 0.66 eV above the valence-band top, or less than 0.27 eV below the conduction-band bottom, its energy is below zero, so it would form until it had pushed the Fermi level back.", "Only the nearest neighbours are listed, so longer bonds may be left out. HSE06 often makes so wide a gap too narrow, by a few tenths of an eV or, in the widest, by over 2 eV, so levels may lie further from one edge or both than is given, and one just inside the true gap may be missed. The edges' error also passes into the formation energies of charged states, and of those with a shallow or localised carrier."]}, "run_times": {"this_property": ["Our DFT code, r²SCAN single point (6 atoms, 4×4×4 k-mesh): 13 s on 4 vCPUs (AMD EPYC 7571).", "Our DFT code, HSE06 single point with band energies (6 atoms, 4×4×4 k-mesh, bands at 2 k-points): 17 s on 16 vCPUs (AMD EPYC).", "Our DFT code, r²SCAN single point with band energies (6 atoms, 5×5×5 k-mesh, bands at 4 k-points): 7 s on 4 vCPUs (AMD EPYC).", "Our DFT code, r²SCAN DFPT Γ-point phonons, permittivity and Born charges with their ground state (6 atoms, 4×4×4 k-mesh, further k-points of its own for the field's response): 29 s on 4 vCPUs (Intel Xeon Platinum 8488C).", "pydefect, finite-size charge corrections, 9 runs: 1 to 2 s each on 4 vCPUs, summing to 17 s.", "Its runs, timed or not, include those on the perfect crystal, and any on an element, but not those behind its hull of competing phases."]}}